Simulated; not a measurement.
{"formula": "La4AuBr5", "space_group": "C2/m", "property": "plasma frequency and Fermi velocity", "method": {"name": "r²SCAN+rVV10", "program": "The DFT code and BoltzTraP2 26.3.1", "known_error": "In our tests on 28 metals, its plasma frequencies missed the measured ones by 13% in the median and were mostly too high, most of all in the magnets Fe and FeSn, at 1.7 and 2.6 times the measured."}, "notes": ["BoltzTraP2 interpolated the bands from 457 irreducible k-points. The sums over the Fermi surface are at 300 K, without spin–orbit coupling. The plasma frequency is Drude's, unscreened. All electrons are taken to have one mean free path λ, which isn't calculated. Correlations that make electrons heavier are left out."], "values": {"plasma_frequency_eV": 1.68, "rms_fermi_velocity_1e5_m_per_s": 2.86, "resistivity_times_mean_free_path_1e-16_ohm_m2": 53.0, "lowest_plasma_frequency_eV": 0.69, "highest_plasma_frequency_eV": 2.07, "resistivity_times_mean_free_path_along_best_axis_1e-16_ohm_m2": 36.9, "resistivity_times_mean_free_path_along_worst_axis_1e-16_ohm_m2": 229}, "structure": {"cell": {"a": 18.788, "b": 4.182, "c": 8.827, "beta": 105.58}, "sites": [["La", "4i", 0.1677, 0, 0.0732], ["La", "4i", 0.4887, 0, 0.7613], ["Au", "2a", 0, 0, 0], ["Br", "2c", 0, 0, 0.5], ["Br", "4i", 0.3201, 0, 0.6652], ["Br", "4i", 0.3392, 0, 0.1925]], "relaxed_in": "r²SCAN+rVV10", "starting_structure": "a calculated one from the Alexandria database"}, "ground_state": {"method": "r²SCAN+rVV10", "program": "dft", "energy_above_hull_meV_per_atom": 33, "magnetic_order": "none"}, "notes_on_the_results": {"notes": ["The plasma frequency is 2.07 eV along b, 1.93 at 2° from a and 0.69 at 2° from the normal to the ab plane, with a root mean square of 1.68. On their own k-mesh, these sums have 0.44 states per eV and atom at the Fermi level.", "The resistivity times λ is 36.9 × 10⁻¹⁶ Ω m² along b, 39.8 at 2° from a and 229 at 2° from the normal to the ab plane, with a harmonic mean of 53.0."]}, "run_times": {"this_property": ["r²SCAN+rVV10 single point with band energies, 5 runs (10 atoms, 160 k-points): from 11 s (bands at 69 k-points) to 34 s (bands at 320 k-points) on 16 vCPUs (Intel Xeon), summing to 2.1 min.", "BoltzTraP2, band interpolation and Boltzmann transport, 3 runs (10 atoms): from 2 s (5 bands, 69 irreducible k-points) to 2 s (6 bands, 457 irreducible k-points) on 4 vCPUs (Intel Xeon), summing to 6 s.", "Together these used 34 vCPU-minutes."]}}